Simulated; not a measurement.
{"formula": "Al4SiC4", "space_group": "P6_3mc", "property": "surface energy and band edges", "of": {"face": "(1 0 -1 0)", "termination": "Al3C2, with Al2Si2C4 at 0.95 Å beneath it as cut"}, "method": {"name": "r²SCAN on a slab, with HSE06 for the band edges that are marked so", "program": "dft", "known_error": "In our tests on ten faces, ionisation energies were on average 0.4 eV off in HSE06 and 0.8 in r²SCAN, and up to 1.1 and 1.7 too low (MgO), and seven faces' affinities 0.3 and 0.4 eV off on average, and up to 0.9 and 1.2; the surface energy is untested."}, "notes": ["The band edges given are the crystal's own.", "Broken Si–C bonds may be left dangling, and a face that rebonds can have a far lower energy and other band edges.", "The surface stress is rough: in our test on one face of a metal, it went from 0.8 to 1.9 N/m with the mesh and the thickness.", "The cut breaks 11.3 Al–C (1.92 to 2.15 Å) and 2.8 Si–C (1.98 Å) bonds per nm², for the two new faces together.", "The slab is bare and stoichiometric. A learned potential (PET-OMat) chose its cut and starting positions, from which r²SCAN relaxed it, with its middle held. A reconstruction may have been missed.", "The remaining notes are on the crystal's structure and ground state.", "The gap in r²SCAN is typically 20 to 30% too narrow, by our tests."], "caution": "Some of these results are doubtful; see the notes after them.", "values": {"surface_energy_J_per_m2": 1.85, "ionisation_energy_eV": 4.56, "electron_affinity_eV": 3.09, "ionisation_energy_hse06_eV": 4.87, "electron_affinity_hse06_eV": 2.93, "work_function_eV": 3.89, "gap_at_face_eV": 0.0, "tensile_surface_stress_averaged_over_directions_N_per_m": 0.8, "outer_atoms_move_out_from_slab_middle_A": {"Al": {"least": -0.34, "greatest": 0.08}, "C": {"least": -0.36, "greatest": 0.12}}}, "structure": {"cell": {"a": 3.276, "c": 21.687}, "sites": [["Al", "2a", 0, 0, 0], ["Al", "2b", "1/3", "2/3", 0.0849], ["Al", "2b", "1/3", "2/3", 0.3035], ["Al", "2b", "1/3", "2/3", 0.8956], ["Si", "2a", 0, 0, 0.1858], ["C", "2a", 0, 0, 0.1], ["C", "2a", 0, 0, 0.3488], ["C", "2b", "1/3", "2/3", 0.2132], ["C", "2b", "1/3", "2/3", 0.9836]], "relaxed_in": "r²SCAN", "starting_structure": "a measured one from the Crystallography Open Database", "slab": {"atoms": 108, "thickness_A": 17.0, "surface_cell": {"a": 3.28, "b": 21.69, "gamma": 90.0}}}, "ground_state": {"method": "r²SCAN", "program": "dft", "energy_above_hull_meV_per_atom": 51, "magnetic_order": "none"}, "notes_on_the_results": {"notes": ["The face has states of its own at the Fermi level. Moments or a larger reconstruction could open a gap and lower the energy.", "HSE06 was run on a mesh that is coarse for a slab with no gap, so its band edges are less sure.", "The remaining notes are on the crystal's structure and ground state.", "Learned potentials relaxed some other structures of this formula and put them higher, and DFT didn't calculate them, so one may still be lower."]}, "run_times": {"this_property": ["The learned potential PET-OMat, first guess at the structure, which DFT may not use (18 atoms): 10 s on 4 vCPUs (AMD EPYC).", "The learned potential PET-OMat, screening and relaxations of candidate slabs, 6 runs: from 12 s (at most 128 atoms) to 2.9 min (at most 128 atoms, 10 faces) on 16 vCPUs, summing to 9.8 min.", "r²SCAN single point, 5 runs: from 4 s (18 atoms, 98 k-points) to 27 s (18 atoms, 216 k-points) on 4 vCPUs (AMD EPYC), summing to 64 s.", "r²SCAN single point, 10 runs: from 28 s (18 atoms, 1,173 k-points) to 11 min (270 atoms, 3 k-points, cell with vacuum) on 16 vCPUs, summing to 24 min.", "r²SCAN relaxation in a fixed cell, 7 runs (cell with vacuum): from 2.5 min (72 atoms, 5 k-points, 8 steps) to 17 min (270 atoms, 2 k-points, 6 steps) on 16 vCPUs, summing to 57 min.", "r²SCAN single point with band energies, 3 runs (cell with vacuum): from 5.5 min (108 atoms, 51 k-points, bands at 16 k-points) to 23 min (270 atoms, 3 k-points, bands at 10 k-points) on 16 vCPUs (AMD EPYC), summing to 37 min.", "r²SCAN single point with band energies, 2 runs (18 atoms, bands at 1 k-point): 3 s (49 k-points) and 4 s (128 k-points) on 4 vCPUs (AMD EPYC).", "HSE06 single point, 3 runs: from 38 s (18 atoms, 128 k-points) to 12 min (72 atoms, 7 k-points, cell with vacuum) on 16 vCPUs, summing to 25 min.", "HSE06 single point (180 atoms, 2 k-points, cell with vacuum): 33 min on 32 vCPUs (AMD EPYC).", "Together these used 58 vCPU-hours.", "These runs were for 4 cuts of its faces together."]}}